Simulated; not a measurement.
{"formula": "In6Ge2IrO8", "space_group": "Fm-3m", "property": "relaxed structure and formation energy", "method": {"name": "r²SCAN", "program": "dft", "known_error": "On oxides and halides in our tests, it missed measured formation enthalpies by 0.07 eV per atom and volumes by 1% on average. Its competing phases and elements may have used any of our builds. Put on one zero, their energies agreed within 0.13 meV per atom in nine of ten, but about one magnetic run in fifty ended in another state."}, "notes": ["A learned potential took the relaxation's first steps, and DFT finished it. No distortion of lower symmetry was looked for, except any that an order of spins or orbitals brings, so the crystal may be unstable against one.", "The values with spin–orbit coupling rest on a further run, with no atom moved and the spins started along c. All the others leave it out.", "The hull is built from a list of measured and predicted phases of these elements, in the same method. Most of those were relaxed by a learned potential and then loosely by DFT, which in a few left the potential's cell as it was.", "In our tests the cohesive energies of 22 transition metals missed by 0.4 eV per atom on average, and a compound carries its elements' errors in proportion.", "The states at the Fermi level are averaged over about 0.1 eV.", "Our list of phases has no other structure of this formula, so none was compared.", "The relaxed crystal is itself among the listed phases, one from the Materials Project.", "Without a U, r²SCAN can turn an insulating oxide or halide with moments into a metal.", "r²SCAN can give a metal moments that are too large, or that the real one lacks, and can choose the wrong order."], "caution": "Some of these results are doubtful; see the notes after them.", "structure": {"cell": {"a": 10.122}, "sites": [["In", "24e", 0.2512, 0, 0], ["Ge", "8c", 0.25, 0.25, 0.25], ["Ir", "4a", 0, 0, 0], ["O", "32f", 0.3524, 0.3524, 0.3524]], "relaxed_in": "r²SCAN", "before_relaxation": {"source": "a calculated one from the Alexandria database", "space_group": "Fm-3m", "cell": {"a": 10.275}, "sites": [["In", "24e", 0.2498, 0, 0], ["Ge", "8c", 0.25, 0.25, 0.25], ["Ir", "4a", 0, 0, 0], ["O", "32f", 0.3526, 0.3526, 0.3526]]}}, "values": {"formation_energy_eV_per_atom": -1.426, "energy_above_hull_meV_per_atom": 86, "cohesive_energy_eV_per_atom": 4.48, "band_gap_eV": 0.0, "states_at_fermi_level_per_eV_per_atom": 0.13, "unenhanced_sommerfeld_coefficient_mJ_per_K2_per_mol_of_atoms": 0.31, "density_g_per_cm3": 7.39, "volume_Å3_per_atom": 15.25, "magnetic_order": "ferromagnetic", "kind_of_order_is_decided_in_this_method": false, "net_moment_μB_per_formula_unit": 0.65, "formation_energy_with_spin_orbit_eV_per_atom": -1.421, "band_gap_with_spin_orbit_eV": 0.0, "dimensions_of_bonding": 3, "is_polar": false, "nearest_neighbours_Å": {"Ge–O": 1.8, "In–O": 2.35, "In–Ir": 2.54}, "neighbours": {"In": "4 O at 2.35 Å and 1 Ir at 2.54 Å [InO₄, all to one side, with angles of 79 and 128°]", "Ge": "4 O at 1.80 Å [GeO₄ tetrahedron]", "Ir": "6 In at 2.54 Å [octahedron]", "O": "1 Ge at 1.80 Å and 3 In at 2.35 Å"}, "shortest_distances_of_other_pairs_Å": {"In–In": 3.56, "In–Ge": 3.58}, "lowest_mixture_of_other_formulas": [{"formula": "In2O3", "space_group": "Ia-3", "share_of_atoms": 0.471, "formation_energy_eV_per_atom": -1.851, "structure_is_from": "the Materials Project"}, {"formula": "In7GeIrO8", "space_group": "F-43m", "share_of_atoms": 0.4, "formation_energy_eV_per_atom": -1.532, "structure_is_from": "the Materials Project"}, {"formula": "Ir4Ge5", "space_group": "P-4c2", "share_of_atoms": 0.079, "formation_energy_eV_per_atom": -0.355, "structure_is_from": "the Materials Project"}, {"formula": "Ge", "share_of_atoms": 0.05}], "energy_above_that_mixture_meV_per_atom": 86}, "notes_on_the_results": {"notes": ["Through its 4 O, In shares edges with 4 In, and corners with 4 Ge. Through its 4 O, Ge shares corners with 12 In. That count leaves out Ir.", "The formation energy is relative to tetragonal In, diamond Ge, fcc Ir and O₂ molecules.", "The magnetic order is undecided, since no order with opposed spins was tried.", "Its states at the Fermi level have no value with spin–orbit coupling, since the ground state and the further runs with it and without it don't all have the same net moment, which may or may not be the coupling's doing."]}, "run_times": {"relaxation_and_ground_state": ["The learned potential PET-MAD, first guess at the structure, which DFT may not use (17 atoms): 20 s on 4 vCPUs (AMD EPYC).", "r²SCAN single point, 5 runs (17 atoms): from 8 s (5×5×5 k-mesh, light settings) to 19 s (4×4×4 k-mesh, spin-polarised) on 4 vCPUs (Intel Xeon), summing to 64 s.", "r²SCAN single point (17 atoms, 7×7×7 k-mesh, spin-polarised): 14 s on 16 vCPUs (Intel Xeon).", "r²SCAN relaxation, 3 runs (17 atoms, 6×6×6 k-mesh): from 5 s (5 steps) to 85 s (spin-polarised, 9 steps) on 16 vCPUs, summing to 1.9 min.", "r²SCAN single point with band energies, 3 runs (17 atoms, 7×7×7 k-mesh, spin-polarised): from 6 s (bands at 11 k-points) to 8 s (bands at 32 k-points) on 16 vCPUs (AMD EPYC), summing to 21 s.", "r²SCAN single point with density of states (17 atoms, 4×4×4 k-mesh, 8×8×8 k-mesh for the density of states, spin-polarised): 10 s on 16 vCPUs (Intel Xeon).", "r²SCAN+SOC single point with density of states (17 atoms, 4×4×4 k-mesh, 8×8×8 k-mesh for the density of states): 55 s on 16 vCPUs (Intel Xeon).", "Together these used 63 vCPU-minutes."]}}